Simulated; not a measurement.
{"formula": "VOF3", "space_group": "P4_1", "property": "effective masses", "method": {"name": "r²SCAN without spin–orbit coupling or phonons, as the bare bands' conductivity masses, averaged over each edge's carriers at 300 K", "program": "The DFT code and BoltzTraP2 26.3.1"}, "notes": ["A carrier's mass is the harmonic mean over directions.", "The distance to the next band is the least at one k-point, among the states within 0.1 eV of the edge.", "A density-of-states mass gives the effective density of states at 300 K, and can lie under the conductivity mass where a band isn't parabolic.", "Values are capped at 50 mₑ. A heavier mass is only rough, and the interpolation's noise can make it far too light.", "The remaining notes are on the crystal's structure and ground state.", "In our tests on thirteen oxides of pentavalent V, the gap in r²SCAN was from 13% narrower than the measured one to 30% wider, and more often wider."], "caution": "Some of these results are doubtful; see the notes after them.", "structure": {"cell": {"a": 5.234, "c": 8.991}, "sites": [["V", "4a", 0.0569, 0.3912, 0], ["O", "4a", 0.2, 0.5607, 0.4206], ["F", "4a", 0.074, 0.8394, 0.6526], ["F", "4a", 0.0621, 0.6283, 0.1337], ["F", "4a", 0.2738, 0.5553, 0.8803]], "relaxed_in": "r²SCAN", "starting_structure": "a calculated one from the Materials Project"}, "values": {"electron_mass_mₑ": "over 50", "electron_masses_by_direction_mₑ": {"in the ab plane": "over 50", "along c": 46}, "electron_density_of_states_mass_mₑ": 45, "effective_density_of_conduction_states_at_300_K_per_cm3": 7.5e+21, "conduction_bottom_at": "Γ", "distance_to_the_next_conduction_band_eV": 0.0, "hole_mass_mₑ": 7.5, "hole_masses_by_direction_mₑ": {"in the ab plane": 10, "along c": 5.0}, "hole_density_of_states_mass_mₑ": 6.4, "effective_density_of_valence_states_at_300_K_per_cm3": 4e+20, "valence_top_at": "Γ", "distance_to_the_next_valence_band_eV": 0.02}, "ground_state": {"method": "r²SCAN", "program": "dft", "energy_above_hull_meV_per_atom": 11, "magnetic_order": "none"}, "notes_on_the_results": {"notes": ["Electrons, whose edge lies at Γ: 180 mₑ in the ab plane and 45.8 along c, with a harmonic mean of 91. Their density-of-states mass, with all bands and valleys, is 44.7 mₑ. Two bands meet at the edge, to within 5 meV.", "The remaining notes are on the crystal's structure and ground state.", "The crystal lies 11 meV per atom above another structure of this formula, one from our own calculations in space group P2_1/c."], "on_the_method": {"known_error": "We have no test on bands as narrow as its electrons' and holes', whose masses depend strongly on the functional, and whose real carriers often hop as small polarons."}}, "run_times": {"this_property": ["r²SCAN single point with band energies, 3 runs (20 atoms, 36 k-points): from 16 s (bands at 1 k-point) to 39 s (bands at 36 k-points) on 4 vCPUs (Intel Xeon), summing to 88 s.", "r²SCAN single point with band energies, 3 runs (20 atoms, 36 k-points): from 27 s (bands at 97 k-points) to 70 s (bands at 320 k-points) on 16 vCPUs (Intel Xeon), summing to 2.1 min.", "BoltzTraP2, band interpolation and Boltzmann transport (20 atoms, 10 bands, 135 irreducible k-points): 7 s on 4 vCPUs (AMD EPYC).", "Together these used 40 vCPU-minutes."]}}